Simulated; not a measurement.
{"material": "Rh(111) on WO₃(−101) (monoclinic tungsten trioxide structure)", "family": "metal films on oxides and halides", "design": {"metal": "Rh(111)", "substrate": "WO3(-101)"}, "interface": "Rh(111) on WO₃(−101) (monoclinic tungsten trioxide structure)", "metal_structure": "fcc", "model": "A clean film on a clean face, at 0 K. It is strained to a common cell with at least six of its atoms to a layer, and never to a smaller one or a multiple of that, even where the two lattices match, so it usually meets the face at many different sites. The work of adhesion is the work to part them, or twice the metal's surface energy if that is less. The contact angle follows from it by the Young–Dupré equation.", "method": "r²SCAN+rVV10 with PAW at 450 eV, in the DFT code. The learned potential PET-MAD searched for the face's reconstruction and the film's placing, and DFT relaxed the lowest that it found, with the ceramic's lower half held and the film's outer layers rigid. There is no dipole correction. Each material's crystal and surface energy, and an insulator's band edges, were calculated once beforehand, and aren't among this design's timed runs.", "check_against_measurements": {"summary": "The work of adhesion was compared with published wetting, mostly read at second hand (Harding 1970, Ogino 1973, Li 1992, Gladkikh 2015, and others). Nearly all is of liquid drops, whose works were divided by 0.78, the median ratio of the liquids' measured tensions to the calculated surface energies. On 46 pairs, changes were 0.73 J/m² off, against 0.84 for predicting none, but changes of substrate alone were no better than predicting none, and Fe, Co and Ni on silica came out about 1 J/m² too low. So the least change is supported only for a change of metal. A single contact angle, fitted to all pairs, does better, at 0.60. Pairs that reacted in the laboratory were left out, though some are allowed here, such as Ti on MgO. The angle was not scored, and the height and the barrier are unchecked. Three pairs that were found later, on Y₂O₃ and BaTiO₃, were missed by 0.4 to 0.6 J/m², and leave those figures nearly as they are. Only 16 of the listed crystals were compared, so the rest are unchecked, as are films of Sb, Bi and compounds.", "properties": {"work of adhesion": {"bar": "missed, with an error in a change of 0.73 J/m² where at most 0.45 was allowed, and 73% of signs right where 80% were needed", "least_change_taken_as_resolved": "0.8 J/m²"}}, "failed": {"a work of adhesion's change between two substrates": "an error in a change of 0.68 J/m², against a bar of 0.45 and 0.60 for predicting no change"}}, "known_limit": "The work to part is the strained film's, while the metal's surface energy is the unstrained one. The contact angle, the cap on the work of adhesion and any interface energy therefore mix the two, and may be biased where the strain changes the film's area by over 5%, as it does in this cell. The size of that bias wasn't calculated.", "warnings": ["A barrier below about 1 eV may be no barrier at all, since r²SCAN's Fermi level stops near its own conduction edge, which lies up to 0.8 eV below HSE06's.", "There is no Hubbard U, and no spin unless the metal is a magnet, so electrons that pass to the oxide's cations are poorly described."], "work_of_adhesion_J_per_m2": 0.74, "work_to_part_J_per_m2": 0.74, "work_to_part_before_sides_relax_J_per_m2": 1.29, "work_to_part_by_PET_MAD_J_per_m2": 0.64, "given_back_as_sides_relax_J_per_m2": {"film": 0.03, "ceramic": 0.52}, "contact_angle_degrees": 136, "metal_surface_energy_J_per_m2": 2.67, "ceramic_surface_energy_mean_of_both_faces_J_per_m2": 0.78, "first_layer_above_highest_ceramic_atom_angstrom": 1.63, "first_layer_to_nearest_ceramic_atom": {"Rh–W": {"least_angstrom": 3.64, "mean_angstrom": 4.26, "film_atoms": 17, "film_atoms_near_the_least": 7, "near_means_within_angstrom": 0.35}, "Rh–O": {"least_angstrom": 1.98, "mean_angstrom": 2.9, "film_atoms": 17, "film_atoms_near_the_least": 7, "near_means_within_angstrom": 0.35}}, "in_the_top_angstrom_of_a_cell_of_the_bare_face": "2 O", "area_angstrom2": 113.3, "film_principal_strains": [0.0578, 0.0135], "angle_as_laid_between_film_shortest_in_plane_bond_and_face_shortest_repeat_degrees": 18.9, "k_mesh": [4, 2, 1], "electron_barrier_with_HSE06_edges_eV": 0.06, "ceramic_HSE06_gap_on_its_mesh_eV": 3.1, "barrier_range_over_the_middle_atoms_eV": 0.54, "barrier_definition": "The bulk's HSE06 conduction edge, lined up on the electrostatic potential at the slab's middle atoms, less the slab's r²SCAN+rVV10 Fermi level. The range is the span of those atoms' line-ups. That span is between single sites of a thin, relaxed slab, and isn't the mean's error. In 173 test designs the innermost atoms alone moved the mean by at most about 0.25 eV.", "bulk_HSE06_and_r2SCAN_edges_seconds_on_16_CPUs": 1172, "crystals": ["WO₃ is indexed in P21/c, with a = 7.277 Å, b = 7.432 Å, c = 10.402 Å, β = 132.9°, as DFT relaxed it. It started from the Crystallography Open Database's entry 2106382, which PET-MAD relaxed first."], "structure_relaxed_by_PET_MAD": {"cell_angstrom": [[0.0, 7.432, 0.0], [-15.239, 0.0, 0.0], [0.0, 0.0, 35.593]], "elements": ["W", "W", "W", "W", "O", "O", "O", "O", "O", "O", "O", "O", "O", "O", "O", "O", "O", "O", "O", "O", "O", "O", "O", "O", "O", "O", "O", "O", "W", "W", "W", "W", "W", "W", "W", "W", "O", "O", "O", "O", "O", "O", "O", "O", "O", "O", "O", "O", "O", "O", "O", "O", "O", "O", "O", "O", "O", "O", "O", "O", "W", "W", "W", "W", "W", "W", "W", "W", "O", "O", "O", "O", "O", "O", "O", "O", "O", "O", "O", "O", "O", "O", "O", "O", "O", "O", "O", "O", "O", "O", "O", "O", "W", "W", "W", "W", "W", "W", "W", "W", "O", "O", "O", "O", "O", "O", "O", "O", "O", "O", "O", "O", "O", "O", "O", "O", "O", "O", "O", "O", "O", "O", "O", "O", "W", "W", "W", "W", "Rh", "Rh", "Rh", "Rh", "Rh", "Rh", "Rh", "Rh", "Rh", "Rh", "Rh", "Rh", "Rh", "Rh", "Rh", "Rh", "Rh", "Rh", "Rh", "Rh", "Rh", "Rh", "Rh", "Rh", "Rh", "Rh", "Rh", "Rh", "Rh", "Rh", "Rh", "Rh", "Rh", "Rh", "Rh", "Rh", "Rh", "Rh", "Rh", "Rh", "Rh", "Rh", "Rh", "Rh", "Rh", "Rh", "Rh", "Rh", "Rh", "Rh", "Rh", "Rh", "Rh", "Rh", "Rh", "Rh", "Rh", "Rh", "Rh", "Rh", "Rh", "Rh", "Rh", "Rh", "Rh", "Rh", "Rh", "Rh"], "positions_angstrom": [[-3.199, 3.783, 7.18], [-10.818, 3.783, 7.18], [-3.421, 0.087, 7.182], [-11.04, 0.087, 7.182], [-3.081, 5.615, 7.352], [-10.7, 5.615, 7.352], [-3.549, 0.102, 5.5], [-11.168, 0.102, 5.5], [-10.736, 3.643, 5.501], [-3.116, 3.643, 5.501], [-3.531, 1.896, 7.521], [-11.15, 1.896, 7.521], [-4.948, 3.947, 8.006], [-12.568, 3.947, 8.006], [-5.064, 7.19, 8.013], [-12.684, 7.19, 8.013], [-1.636, 0.184, 7.977], [-9.256, 0.184, 7.977], [-1.534, 3.516, 8.002], [-9.154, 3.516, 8.002], [-1.716, 5.498, 9.701], [-9.336, 5.498, 9.701], [-7.039, 3.962, 9.605], [-14.658, 3.962, 9.605], [-7.199, 7.054, 9.626], [-14.818, 7.054, 9.626], [-5.478, 1.789, 9.605], [-13.097, 1.789, 9.605], [-1.616, 7.284, 9.821], [-9.236, 7.284, 9.821], [-5.035, 3.512, 9.832], [-12.655, 3.512, 9.832], [-5.47, 7.227, 9.907], [-13.09, 7.227, 9.907], [-1.115, 3.585, 9.886], [-8.735, 3.585, 9.886], [-4.997, 5.517, 10.19], [-12.616, 5.517, 10.19], [-3.28, 3.38, 10.058], [-10.899, 3.38, 10.058], [-3.351, 0.192, 10.033], [-10.971, 0.192, 10.033], [-1.067, 1.796, 10.076], [-8.686, 1.796, 10.076], [-1.172, 7.16, 11.707], [-8.792, 7.16, 11.707], [-1.157, 3.978, 11.703], [-8.776, 3.978, 11.703], [-5.533, 3.433, 11.713], [-13.153, 3.433, 11.713], [-5.512, 0.277, 11.705], [-13.131, 0.277, 11.705], [-5.001, 5.64, 13.18], [-12.62, 5.64, 13.18], [-3.254, 0.377, 13.228], [-10.873, 0.377, 13.228], [-3.35, 3.508, 13.229], [-10.969, 3.508, 13.229], [-1.046, 1.931, 13.272], [-8.666, 1.931, 13.272], [-5.446, 3.93, 13.497], [-13.065, 3.93, 13.497], [-1.131, 0.16, 13.502], [-8.751, 0.16, 13.502], [-1.663, 3.876, 13.569], [-9.283, 3.876, 13.569], [-4.968, 0.214, 13.574], [-12.588, 0.214, 13.574], [-1.734, 5.645, 13.818], [-9.351, 5.644, 13.822], [-7.064, 7.244, 13.87], [-14.683, 7.243, 13.869], [-7.156, 4.076, 13.871], [-14.775, 4.078, 13.87], [-5.395, 1.926, 13.901], [-13.016, 1.925, 13.896], [-4.852, 4.011, 15.42], [-12.465, 4.002, 15.406], [-4.877, 7.178, 15.422], [-12.481, 7.176, 15.412], [-1.686, 0.293, 15.41], [-9.308, 0.285, 15.417], [-1.648, 3.45, 15.422], [-9.259, 3.458, 15.43], [-1.515, 5.556, 17.027], [-9.112, 5.562, 17.095], [-7.041, 3.798, 16.967], [-14.659, 3.777, 16.974], [-7.127, 7.326, 16.951], [-14.738, 7.33, 16.988], [-5.222, 1.854, 17.04], [-12.822, 1.845, 17.016], [-1.628, 7.377, 17.188], [-9.218, 7.404, 17.192], [-4.95, 3.673, 17.192], [-12.55, 3.653, 17.182], [-5.373, 7.359, 17.208], [-12.976, 7.345, 17.205], [-1.172, 3.64, 17.217], [-8.79, 3.655, 17.212], [-5.155, 5.567, 17.58], [-12.745, 5.555, 17.536], [-3.229, 3.625, 17.597], [-10.824, 3.61, 17.585], [-3.347, 0.073, 17.592], [-10.937, 0.08, 17.591], [-1.257, 1.837, 17.521], [-8.837, 1.84, 17.537], [-1.09, 7.164, 19.13], [-8.655, 7.216, 19.181], [-0.965, 4.005, 19.153], [-8.548, 3.955, 19.191], [-5.55, 3.459, 19.181], [-13.091, 3.477, 19.147], [-5.648, 0.296, 19.161], [-13.155, 0.264, 19.141], [-6.76, 5.621, 20.13], [-14.373, 5.605, 20.056], [-14.888, 7.475, 21.758], [-7.29, 7.338, 21.98], [-6.968, 3.808, 21.989], [-14.51, 3.645, 21.878], [-15.02, 1.908, 19.962], [-7.394, 1.888, 20.282], [-7.017, 3.774, 20.166], [-14.612, 3.779, 20.072], [-14.779, 0.072, 20.003], [-7.171, 0.049, 20.149], [-11.942, 6.964, 23.697], [-11.053, 11.778, 23.691], [-10.201, 9.144, 23.694], [-14.651, 7.4, 23.712], [-13.754, 12.194, 23.654], [-12.805, 9.592, 23.708], [-17.381, 7.836, 23.699], [-16.509, 5.235, 23.714], [-15.564, 10.098, 23.659], [-19.975, 8.302, 23.704], [-19.108, 5.687, 23.696], [-18.255, 10.488, 23.689], [-22.726, 8.679, 23.67], [-21.772, 6.16, 23.671], [-20.901, 10.893, 23.649], [-24.576, 6.514, 23.696], [-23.656, 11.271, 23.637], [-11.665, 8.557, 25.796], [-10.748, 5.935, 25.79], [-9.821, 10.761, 25.756], [-14.341, 8.969, 25.784], [-13.468, 6.308, 25.741], [-12.552, 11.175, 25.798], [-16.989, 9.447, 25.748], [-16.129, 6.811, 25.796], [-15.247, 11.614, 25.806], [-19.746, 9.913, 25.764], [-18.812, 7.262, 25.807], [-17.943, 12.051, 25.805], [-22.43, 10.234, 25.756], [-21.502, 7.669, 25.805], [-20.662, 5.07, 25.749], [-24.203, 8.106, 25.795], [-23.305, 5.467, 25.78], [-11.343, 10.128, 27.906], [-10.447, 7.504, 27.906], [-9.55, 4.881, 27.906], [-14.032, 10.565, 27.906], [-13.136, 7.942, 27.906], [-12.24, 5.318, 27.906], [-16.722, 11.002, 27.906], [-15.825, 8.379, 27.906], [-14.929, 5.756, 27.906], [-19.411, 11.439, 27.906], [-18.514, 8.816, 27.906], [-17.618, 6.193, 27.906], [-22.1, 11.876, 27.906], [-21.204, 9.253, 27.906], [-20.307, 6.63, 27.906], [-23.893, 9.69, 27.906], [-22.996, 7.067, 27.906], [-11.941, 6.921, 30.093], [-11.044, 11.73, 30.093], [-10.148, 9.107, 30.093], [-14.63, 7.358, 30.093], [-13.734, 12.168, 30.093], [-12.837, 9.544, 30.093], [-17.319, 7.796, 30.093], [-16.423, 5.172, 30.093], [-15.526, 9.982, 30.093], [-20.008, 8.233, 30.093], [-19.112, 5.61, 30.093], [-18.216, 10.419, 30.093], [-22.698, 8.67, 30.093], [-21.801, 6.047, 30.093], [-20.905, 10.856, 30.093], [-24.49, 6.484, 30.093], [-23.594, 11.293, 30.093]]}, "structure_relaxed_by_DFT": {"cell_angstrom": [[0.0, 7.432, 0.0], [-15.239, 0.0, 0.0], [0.0, 0.0, 35.593]], "elements": ["W", "W", "W", "W", "O", "O", "O", "O", "O", "O", "O", "O", "O", "O", "O", "O", "O", "O", "O", "O", "O", "O", "O", "O", "O", "O", "O", "O", "W", "W", "W", "W", "W", "W", "W", "W", "O", "O", "O", "O", "O", "O", "O", "O", "O", "O", "O", "O", "O", "O", "O", "O", "O", "O", "O", "O", "O", "O", "O", "O", "W", "W", "W", "W", "W", "W", "W", "W", "O", "O", "O", "O", "O", "O", "O", "O", "O", "O", "O", "O", "O", "O", "O", "O", "O", "O", "O", "O", "O", "O", "O", "O", "W", "W", "W", "W", "W", "W", "W", "W", "O", "O", "O", "O", "O", "O", "O", "O", "O", "O", "O", "O", "O", "O", "O", "O", "O", "O", "O", "O", "O", "O", "O", "O", "W", "W", "W", "W", "Rh", "Rh", "Rh", "Rh", "Rh", "Rh", "Rh", "Rh", "Rh", "Rh", "Rh", "Rh", "Rh", "Rh", "Rh", "Rh", "Rh", "Rh", "Rh", "Rh", "Rh", "Rh", "Rh", "Rh", "Rh", "Rh", "Rh", "Rh", "Rh", "Rh", "Rh", "Rh", "Rh", "Rh", "Rh", "Rh", "Rh", "Rh", "Rh", "Rh", "Rh", "Rh", "Rh", "Rh", "Rh", "Rh", "Rh", "Rh", "Rh", "Rh", "Rh", "Rh", "Rh", "Rh", "Rh", "Rh", "Rh", "Rh", "Rh", "Rh", "Rh", "Rh", "Rh", "Rh", "Rh", "Rh", "Rh", "Rh"], "positions_angstrom": [[-3.199, 3.783, 7.18], [-10.818, 3.783, 7.18], [-3.421, 0.087, 7.182], [-11.04, 0.087, 7.182], [-3.081, 5.615, 7.352], [-10.7, 5.615, 7.352], [-3.549, 0.102, 5.5], [-11.168, 0.102, 5.5], [-10.736, 3.643, 5.501], [-3.116, 3.643, 5.501], [-3.531, 1.896, 7.521], [-11.15, 1.896, 7.521], [-4.948, 3.947, 8.006], [-12.568, 3.947, 8.006], [-5.064, 7.19, 8.013], [-12.684, 7.19, 8.013], [-1.636, 0.184, 7.977], [-9.256, 0.184, 7.977], [-1.534, 3.516, 8.002], [-9.154, 3.516, 8.002], [-1.716, 5.498, 9.701], [-9.336, 5.498, 9.701], [-7.039, 3.962, 9.605], [-14.658, 3.962, 9.605], [-7.199, 7.054, 9.626], [-14.818, 7.054, 9.626], [-5.478, 1.789, 9.605], [-13.097, 1.789, 9.605], [-1.616, 7.284, 9.821], [-9.236, 7.284, 9.821], [-5.035, 3.512, 9.832], [-12.655, 3.512, 9.832], [-5.47, 7.227, 9.907], [-13.09, 7.227, 9.907], [-1.115, 3.585, 9.886], [-8.735, 3.585, 9.886], [-4.997, 5.517, 10.19], [-12.616, 5.517, 10.19], [-3.28, 3.38, 10.058], [-10.899, 3.38, 10.058], [-3.351, 0.192, 10.033], [-10.971, 0.192, 10.033], [-1.067, 1.796, 10.076], [-8.686, 1.796, 10.076], [-1.172, 7.16, 11.707], [-8.792, 7.16, 11.707], [-1.157, 3.978, 11.703], [-8.776, 3.978, 11.703], [-5.533, 3.433, 11.713], [-13.153, 3.433, 11.713], [-5.512, 0.277, 11.705], [-13.131, 0.277, 11.705], [-5.001, 5.64, 13.18], [-12.62, 5.64, 13.18], [-3.254, 0.377, 13.228], [-10.873, 0.377, 13.228], [-3.35, 3.508, 13.229], [-10.969, 3.508, 13.229], [-1.046, 1.931, 13.272], [-8.666, 1.931, 13.272], [-5.446, 3.93, 13.497], [-13.065, 3.93, 13.497], [-1.131, 0.16, 13.502], [-8.751, 0.16, 13.502], [-1.663, 3.876, 13.569], [-9.283, 3.876, 13.569], [-4.968, 0.214, 13.574], [-12.588, 0.214, 13.574], [-1.736, 5.655, 13.788], [-9.354, 5.657, 13.786], [-7.06, 7.235, 13.853], [-14.679, 7.232, 13.852], [-7.163, 4.086, 13.852], [-14.782, 4.087, 13.851], [-5.408, 1.937, 13.876], [-13.03, 1.934, 13.873], [-4.867, 4.021, 15.391], [-12.483, 4.01, 15.383], [-4.872, 7.187, 15.39], [-12.478, 7.187, 15.387], [-1.691, 0.301, 15.375], [-9.314, 0.297, 15.383], [-1.664, 3.465, 15.396], [-9.281, 3.481, 15.401], [-1.65, 5.569, 17.008], [-9.251, 5.579, 17.059], [-7.068, 3.928, 16.952], [-14.689, 3.899, 16.984], [-7.152, 7.224, 16.921], [-14.759, 7.232, 16.983], [-5.335, 1.866, 16.947], [-12.936, 1.858, 16.94], [-1.685, 7.422, 17.183], [-9.267, 7.45, 17.19], [-4.953, 3.676, 17.189], [-12.548, 3.66, 17.185], [-5.417, 7.377, 17.195], [-13.009, 7.365, 17.206], [-1.192, 3.691, 17.215], [-8.801, 3.712, 17.204], [-5.058, 5.58, 17.527], [-12.652, 5.566, 17.501], [-3.242, 3.524, 17.598], [-10.835, 3.509, 17.586], [-3.388, 0.204, 17.586], [-10.972, 0.212, 17.59], [-1.193, 1.845, 17.445], [-8.769, 1.855, 17.442], [-1.164, 7.187, 19.083], [-8.706, 7.243, 19.13], [-1.023, 3.977, 19.149], [-8.602, 3.949, 19.172], [-5.559, 3.459, 19.118], [-13.09, 3.472, 19.104], [-5.682, 0.31, 19.12], [-13.183, 0.276, 19.114], [-6.804, 5.617, 20.038], [-14.41, 5.595, 19.946], [-15.136, 7.387, 21.691], [-7.453, 7.287, 21.942], [-6.95, 3.853, 21.933], [-14.486, 3.684, 21.832], [-15.021, 1.894, 19.954], [-7.404, 1.883, 20.262], [-7.044, 3.735, 20.112], [-14.634, 3.746, 20.023], [-14.836, 0.027, 19.956], [-7.211, 0.009, 20.111], [-11.904, 7.001, 23.578], [-11.008, 11.809, 23.57], [-10.172, 9.179, 23.577], [-14.6, 7.437, 23.593], [-13.721, 12.238, 23.542], [-12.782, 9.596, 23.586], [-17.342, 7.86, 23.583], [-16.465, 5.251, 23.6], [-15.519, 10.12, 23.544], [-19.936, 8.329, 23.585], [-19.066, 5.709, 23.574], [-18.217, 10.506, 23.571], [-22.675, 8.714, 23.568], [-21.724, 6.197, 23.551], [-20.873, 10.92, 23.542], [-24.532, 6.54, 23.558], [-23.619, 11.284, 23.53], [-11.63, 8.585, 25.688], [-10.693, 5.958, 25.669], [-9.79, 10.773, 25.656], [-14.308, 8.994, 25.675], [-13.423, 6.344, 25.638], [-12.505, 11.208, 25.685], [-16.958, 9.471, 25.647], [-16.097, 6.832, 25.694], [-15.198, 11.637, 25.699], [-19.705, 9.93, 25.659], [-18.775, 7.28, 25.696], [-17.895, 12.075, 25.691], [-22.384, 10.273, 25.666], [-21.474, 7.69, 25.7], [-20.613, 5.1, 25.647], [-24.163, 8.127, 25.689], [-23.266, 5.493, 25.674], [-11.302, 10.151, 27.773], [-10.405, 7.528, 27.773], [-9.509, 4.904, 27.773], [-13.991, 10.588, 27.773], [-13.094, 7.965, 27.773], [-12.198, 5.342, 27.773], [-16.68, 11.025, 27.773], [-15.784, 8.402, 27.773], [-14.887, 5.779, 27.773], [-19.369, 11.462, 27.773], [-18.473, 8.839, 27.773], [-17.576, 6.216, 27.773], [-22.058, 11.899, 27.773], [-21.162, 9.276, 27.773], [-20.266, 6.653, 27.773], [-23.851, 9.714, 27.773], [-22.955, 7.09, 27.773], [-11.899, 6.944, 29.96], [-11.003, 11.754, 29.96], [-10.106, 9.13, 29.96], [-14.588, 7.382, 29.96], [-13.692, 12.191, 29.96], [-12.796, 9.568, 29.96], [-17.278, 7.819, 29.96], [-16.381, 5.196, 29.96], [-15.485, 10.005, 29.96], [-19.967, 8.256, 29.96], [-19.07, 5.633, 29.96], [-18.174, 10.442, 29.96], [-22.656, 8.693, 29.96], [-21.76, 6.07, 29.96], [-20.863, 10.879, 29.96], [-24.449, 6.507, 29.96], [-23.552, 11.316, 29.96]]}, "notes_on_the_results": {"warnings": ["The ceramic's top, from which the height is taken, is at its highest O, and 0.37 Å above the bare face's. Of the atoms in its outer 1 Å, 4 of 4 O have risen by 0.12 to 0.37 Å."]}, "run_times": ["search of a film's placings with PET-MAD (196 atoms): 281 s on 16 vCPUs (AMD EPYC).", "r²SCAN+rVV10 relaxation of a slab, 5 runs (68 to 196 atoms): 68 to 2,369 s each on 16 vCPUs (AMD EPYC).", "r²SCAN+rVV10 levels of a slab (196 atoms): 266 s on 16 vCPUs (Intel Xeon)."]}